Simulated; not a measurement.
{"formula": "K2VPN4", "space_group": "I-4", "property": "Bader charges", "method": {"name": "r²SCAN, with Bader's analysis of the density", "program": "our DFT code", "known_error": "In our tests on over 100 crystals, our DFT code's and VASP's mean charges of an element differed by 0.01 e in the median, and by about 0.3 e at most, in perchlorates, where our DFT code's match a calculation with all the electrons."}, "notes": ["A Bader charge is not an oxidation state: in a salt it's usually smaller, and in an alloy it also counts how the atoms share the space.", "Our own script averages the atoms' charges, and gives any maximum of the density on a bond between two like atoms of a non-metal or metalloid to those atoms.", "The remaining notes are on the crystal's structure and ground state.", "The gap in r²SCAN is typically 20 to 30% too narrow, by our tests."], "values": {"mean_charges_e": {"K": 0.83, "V": 2.03, "P": 3.6, "N": -1.82}, "mean_basin_volumes_Å3": {"K": 18.5, "V": 7.9, "P": 3.5, "N": 16.9}}, "structure": {"cell": {"a": 5.468, "c": 7.749}, "sites": [["K", "2a", 0, 0, 0], ["K", "2c", 0, 0.5, 0.25], ["V", "2b", 0, 0, 0.5], ["P", "2d", 0, 0.5, 0.75], ["N", "8g", 0.0621, 0.2624, 0.6307]], "relaxed_in": "r²SCAN", "starting_structure": "a calculated one from the Open Quantum Materials Database"}, "ground_state": {"method": "r²SCAN", "program": "our DFT code", "energy_above_hull_meV_per_atom": 0, "magnetic_order": "none"}, "run_times": {"this_property": ["Our DFT code, r²SCAN single point with Bader charges (8 atoms, 7×7×7 k-mesh): 17 s on 4 vCPUs (Intel Xeon)."]}}